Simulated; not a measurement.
{"material": "CuPd(110) on N-ended TaN(0001) (tungsten carbide structure)", "family": "metal films on conducting carbides and nitrides", "design": {"metal": "CuPd(110)", "substrate": "theta-TaN(0001):N"}, "interface": "CuPd(110) on N-ended TaN(0001) (tungsten carbide structure)", "metal_structure": "caesium chloride", "model": "A clean film on a clean face, at 0 K. It is strained to a common cell with at least six of its atoms to a layer, and never to a smaller one or a multiple of that, even where the two lattices match, so it usually meets the face at many different sites. The work of adhesion is the work to part them, or twice the metal's surface energy if that is less. The contact angle follows from it by the Young–Dupré equation.", "method": "r²SCAN+rVV10 with PAW at 450 eV, in the DFT code. The learned potential PET-MAD searched for the face's reconstruction and the film's placing, and DFT relaxed the lowest that it found, with the ceramic's lower half held and the film's outer layers rigid. There is no dipole correction. Each material's crystal and surface energy, and an insulator's band edges, were calculated once beforehand, and aren't among this design's timed runs.", "check_against_measurements": {"summary": "The work of adhesion was compared with published wetting, mostly read at second hand (Samsonov 1980, Xiao 1996, Nicholas 1998, Frage 2002, and others). Nearly all is of liquid drops, whose works were divided by 0.78, the median ratio of the liquids' measured tensions to the calculated surface energies. Only six pairs on these crystals were scored, too few for a verdict. Changes between Ag, Cu, Co and Ni on TiN were 0.89 J/m² off, against 1.68 for predicting none. The one change of substrate was 2.7 J/m² off, against a single doubtful angle for Co on ZrN, so the least change is supported only for a change of metal. On TiN and TiC, Ag, Cu, Co and Sn came out 0.5 to 1.2 J/m² too high. Pairs that reacted in the laboratory or were disputed were left out, though some are allowed here, such as Co on TiC. The angle was not scored, and the height is unchecked. Those six are all on the rock salt structure. Two that were found later, Cu on Mo₂C and Ag on Ti₂SnC, were missed by 0.1 and 0.2 J/m². The second was calculated to wet fully, so its value is just twice silver's surface energy. The other structures are unchecked, as are films of Sb, Bi and compounds.", "properties": {"work of adhesion": {"bar": "missed, with an error in a change of 1.30 J/m² where at most 0.45 was allowed, on 4 independent changes where 8 were needed", "least_change_taken_as_resolved": "1.5 J/m²"}}}, "warnings": ["This face's ending names its highest atoms, or an ionic crystal's highest cation, which needn't make up its whole outer plane.", "The film is perfectly ordered, and none of its elements is let gather at a face. Its contact angle is only formal."], "work_of_adhesion_J_per_m2": 2.64, "work_to_part_J_per_m2": 2.64, "work_to_part_before_sides_relax_J_per_m2": 3.15, "work_to_part_by_PET_MAD_J_per_m2": 1.78, "given_back_as_sides_relax_J_per_m2": {"film": 0.07, "ceramic": 0.44}, "contact_angle_degrees": 69, "metal_surface_energy_J_per_m2": 1.95, "ceramic_surface_energy_mean_of_both_faces_J_per_m2": 4.51, "first_layer_above_highest_ceramic_atom_angstrom": 1.77, "first_layer_to_nearest_ceramic_atom": {"Cu–Ta": {"least_angstrom": 2.79, "mean_angstrom": 3.11, "film_atoms": 6, "film_atoms_near_the_least": 2, "near_means_within_angstrom": 0.35}, "Cu–N": {"least_angstrom": 1.89, "mean_angstrom": 1.98, "film_atoms": 6, "film_atoms_near_the_least": 6, "near_means_within_angstrom": 0.35}, "Pd–Ta": {"least_angstrom": 2.97, "mean_angstrom": 3.24, "film_atoms": 6, "film_atoms_near_the_least": 4, "near_means_within_angstrom": 0.35}, "Pd–N": {"least_angstrom": 2.01, "mean_angstrom": 2.11, "film_atoms": 6, "film_atoms_near_the_least": 6, "near_means_within_angstrom": 0.35}}, "in_the_top_angstrom_of_a_cell_of_the_bare_face": "1 N", "area_angstrom2": 74.3, "film_principal_strains": [0.0082, -0.0122], "angle_as_laid_between_film_shortest_in_plane_bond_and_face_shortest_repeat_degrees": 19.1, "k_mesh": [5, 2, 1], "crystals": ["TaN is indexed in P-6m2, with a = 2.930 Å, c = 2.880 Å, as DFT relaxed it. It started from the Crystallography Open Database's entry 1538016, which PET-MAD relaxed first.", "CuPd is indexed in Pm-3m, with a = 2.966 Å, as DFT relaxed it. It started from the Crystallography Open Database's entry 9008813, which PET-MAD relaxed first."], "structure_relaxed_by_PET_MAD": {"cell_angstrom": [[-4.395, 2.537, 0.0], [-7.325, -12.686, 0.0], [0.0, 0.0, 26.181]], "elements": ["Ta", "Ta", "Ta", "Ta", "Ta", "Ta", "Ta", "Ta", "Ta", "Ta", "N", "N", "N", "N", "N", "N", "N", "N", "N", "N", "Ta", "Ta", "Ta", "Ta", "Ta", "Ta", "Ta", "Ta", "Ta", "Ta", "N", "N", "N", "N", "N", "N", "N", "N", "N", "N", "Ta", "Ta", "Ta", "Ta", "Ta", "Ta", "Ta", "Ta", "Ta", "Ta", "N", "N", "N", "N", "N", "N", "N", "N", "N", "N", "Pd", "Pd", "Pd", "Pd", "Pd", "Pd", "Cu", "Cu", "Cu", "Cu", "Cu", "Cu", "Pd", "Pd", "Pd", "Pd", "Pd", "Pd", "Cu", "Cu", "Cu", "Cu", "Cu", "Cu", "Pd", "Pd", "Pd", "Pd", "Pd", "Pd", "Cu", "Cu", "Cu", "Cu", "Cu", "Cu", "Pd", "Pd", "Pd", "Pd", "Pd", "Pd", "Cu", "Cu", "Cu", "Cu", "Cu", "Cu"], "positions_angstrom": [[-10.25, -7.615, 5.5], [-8.785, -10.152, 5.5], [-8.785, -5.078, 5.5], [-7.32, -7.615, 5.5], [-7.32, -2.54, 5.5], [-5.855, -5.078, 5.5], [-5.855, -0.003, 5.5], [-4.39, -2.54, 5.5], [-4.39, 2.534, 5.5], [-2.925, -0.003, 5.5], [-8.79, -8.457, 6.962], [-7.325, -10.994, 6.962], [-7.325, -5.92, 6.962], [-5.86, -8.457, 6.962], [-5.86, -3.382, 6.962], [-4.395, -5.92, 6.962], [-4.395, -0.845, 6.962], [-2.93, -3.382, 6.962], [-10.255, -10.994, 6.962], [-1.465, -0.845, 6.962], [-5.86, -10.149, 8.377], [-8.79, -10.149, 8.377], [-4.395, -7.612, 8.377], [-7.325, -7.612, 8.377], [-2.93, -5.075, 8.377], [-5.86, -5.075, 8.377], [-1.465, -2.537, 8.377], [-4.395, -2.537, 8.377], [0.0, 0.0, 8.377], [-2.93, -0.0, 8.377], [-8.791, -8.458, 9.771], [-7.326, -10.992, 9.771], [-7.324, -5.918, 9.778], [-5.858, -8.459, 9.77], [-5.858, -3.383, 9.769], [-4.395, -5.922, 9.771], [-4.394, -0.846, 9.785], [-2.93, -3.381, 9.779], [-2.933, 1.694, 9.771], [-1.467, -0.846, 9.773], [-10.25, -7.602, 11.288], [-8.792, -10.147, 11.304], [-8.794, -5.079, 11.294], [-7.322, -7.605, 11.277], [-7.324, -2.534, 11.283], [-5.858, -5.082, 11.296], [-5.859, -0.005, 11.32], [-4.393, -2.535, 11.298], [-11.726, -10.138, 11.289], [-2.937, 0.006, 11.289], [-8.779, -8.457, 12.468], [-7.313, -10.975, 12.449], [-7.324, -5.924, 12.494], [-5.864, -8.458, 12.474], [-5.864, -3.382, 12.45], [-4.396, -5.923, 12.468], [-4.37, -0.842, 12.512], [-2.929, -3.405, 12.484], [-2.956, 1.708, 12.454], [-1.465, -0.823, 12.464], [-9.571, -6.328, 14.433], [-16.817, -16.121, 14.457], [-9.109, -9.179, 14.411], [-12.909, -12.798, 14.372], [-13.125, -10.07, 14.378], [-12.802, -15.812, 14.456], [-11.454, -8.139, 14.317], [-11.64, -4.895, 14.101], [-10.777, -11.12, 14.306], [-14.909, -14.389, 14.244], [-15.21, -11.616, 14.23], [-14.726, -17.54, 14.193], [-11.498, -6.585, 16.432], [-7.274, -6.223, 16.426], [-11.148, -9.623, 16.457], [-15.081, -12.985, 16.444], [-10.887, -12.594, 16.434], [-14.815, -15.961, 16.41], [-9.291, -7.831, 16.517], [-9.466, -4.941, 16.534], [-13.346, -8.367, 16.383], [-12.88, -14.249, 16.49], [-13.093, -11.352, 16.526], [-17.017, -14.697, 16.548], [-9.359, -6.436, 18.584], [-16.928, -16.162, 18.584], [-9.115, -9.396, 18.584], [-13.022, -12.779, 18.584], [-13.266, -9.819, 18.584], [-12.777, -15.739, 18.584], [-11.312, -8.127, 18.584], [-11.557, -5.167, 18.584], [-11.068, -11.087, 18.584], [-14.975, -14.47, 18.584], [-15.219, -11.51, 18.584], [-14.731, -17.43, 18.584], [-11.434, -6.647, 20.681], [-7.284, -6.224, 20.681], [-11.19, -9.607, 20.681], [-15.097, -12.99, 20.681], [-10.946, -12.568, 20.681], [-14.853, -15.95, 20.681], [-9.237, -7.916, 20.681], [-9.481, -4.956, 20.681], [-13.388, -8.339, 20.681], [-12.9, -14.259, 20.681], [-13.144, -11.299, 20.681], [-17.05, -14.682, 20.681]]}, "structure_relaxed_by_DFT": {"cell_angstrom": [[-4.395, 2.537, 0.0], [-7.325, -12.686, 0.0], [0.0, 0.0, 26.181]], "elements": ["Ta", "Ta", "Ta", "Ta", "Ta", "Ta", "Ta", "Ta", "Ta", "Ta", "N", "N", "N", "N", "N", "N", "N", "N", "N", "N", "Ta", "Ta", "Ta", "Ta", "Ta", "Ta", "Ta", "Ta", "Ta", "Ta", "N", "N", "N", "N", "N", "N", "N", "N", "N", "N", "Ta", "Ta", "Ta", "Ta", "Ta", "Ta", "Ta", "Ta", "Ta", "Ta", "N", "N", "N", "N", "N", "N", "N", "N", "N", "N", "Pd", "Pd", "Pd", "Pd", "Pd", "Pd", "Cu", "Cu", "Cu", "Cu", "Cu", "Cu", "Pd", "Pd", "Pd", "Pd", "Pd", "Pd", "Cu", "Cu", "Cu", "Cu", "Cu", "Cu", "Pd", "Pd", "Pd", "Pd", "Pd", "Pd", "Cu", "Cu", "Cu", "Cu", "Cu", "Cu", "Pd", "Pd", "Pd", "Pd", "Pd", "Pd", "Cu", "Cu", "Cu", "Cu", "Cu", "Cu"], "positions_angstrom": [[-10.25, -7.615, 5.5], [-8.785, -10.152, 5.5], [-8.785, -5.078, 5.5], [-7.32, -7.615, 5.5], [-7.32, -2.54, 5.5], [-5.855, -5.078, 5.5], [-5.855, -0.003, 5.5], [-4.39, -2.54, 5.5], [-4.39, 2.534, 5.5], [-2.925, -0.003, 5.5], [-8.79, -8.457, 6.962], [-7.325, -10.994, 6.962], [-7.325, -5.92, 6.962], [-5.86, -8.457, 6.962], [-5.86, -3.382, 6.962], [-4.395, -5.92, 6.962], [-4.395, -0.845, 6.962], [-2.93, -3.382, 6.962], [-10.255, -10.994, 6.962], [-1.465, -0.845, 6.962], [-5.86, -10.149, 8.377], [-8.79, -10.149, 8.377], [-4.395, -7.612, 8.377], [-7.325, -7.612, 8.377], [-2.93, -5.075, 8.377], [-5.86, -5.075, 8.377], [-1.465, -2.537, 8.377], [-4.395, -2.537, 8.377], [0.0, 0.0, 8.377], [-2.93, 0.0, 8.377], [-8.79, -8.456, 9.783], [-7.326, -10.985, 9.783], [-7.325, -5.913, 9.788], [-5.855, -8.456, 9.783], [-5.855, -3.382, 9.779], [-4.399, -5.922, 9.78], [-4.391, -0.845, 9.795], [-2.925, -3.378, 9.789], [-2.931, 1.693, 9.786], [-1.466, -0.846, 9.784], [-10.257, -7.597, 11.308], [-8.791, -10.141, 11.296], [-8.792, -5.068, 11.299], [-7.321, -7.606, 11.26], [-7.323, -2.536, 11.274], [-5.861, -5.074, 11.295], [-5.846, -0.012, 11.313], [-4.384, -2.538, 11.3], [-11.724, -10.141, 11.284], [-2.931, 0.008, 11.298], [-8.769, -8.44, 12.448], [-7.335, -10.992, 12.438], [-7.326, -5.961, 12.491], [-5.881, -8.444, 12.46], [-5.864, -3.381, 12.423], [-4.382, -5.922, 12.442], [-4.375, -0.857, 12.495], [-2.91, -3.406, 12.477], [-2.96, 1.714, 12.457], [-1.462, -0.841, 12.449], [-9.574, -6.413, 14.358], [-16.807, -16.171, 14.371], [-9.109, -9.276, 14.31], [-13.02, -12.773, 14.275], [-13.256, -10.033, 14.285], [-12.824, -15.882, 14.395], [-11.444, -8.2, 14.292], [-11.634, -4.982, 14.048], [-10.922, -11.093, 14.265], [-14.925, -14.452, 14.167], [-15.319, -11.608, 14.198], [-14.74, -17.631, 14.176], [-11.502, -6.638, 16.346], [-7.287, -6.276, 16.343], [-11.174, -9.648, 16.386], [-15.1, -13.017, 16.35], [-10.945, -12.603, 16.346], [-14.832, -15.982, 16.325], [-9.29, -7.892, 16.419], [-9.476, -4.982, 16.438], [-13.381, -8.395, 16.319], [-12.9, -14.268, 16.379], [-13.139, -11.346, 16.424], [-17.044, -14.737, 16.465], [-9.355, -6.46, 18.476], [-16.924, -16.187, 18.476], [-9.111, -9.421, 18.476], [-13.017, -12.804, 18.476], [-13.261, -9.844, 18.476], [-12.773, -15.764, 18.476], [-11.308, -8.152, 18.476], [-11.552, -5.192, 18.476], [-11.064, -11.112, 18.476], [-14.97, -14.495, 18.476], [-15.214, -11.535, 18.476], [-14.726, -17.455, 18.476], [-11.43, -6.672, 20.573], [-7.279, -6.249, 20.573], [-11.186, -9.632, 20.573], [-15.092, -13.015, 20.573], [-10.942, -12.592, 20.573], [-14.848, -15.975, 20.573], [-9.233, -7.94, 20.573], [-9.477, -4.98, 20.573], [-13.383, -8.363, 20.573], [-12.895, -14.284, 20.573], [-13.139, -11.324, 20.573], [-17.046, -14.707, 20.573]]}, "run_times": ["search of a film's placings with PET-MAD (108 atoms): 64 s on 16 vCPUs (AMD EPYC).", "r²SCAN+rVV10 relaxation of a slab, 5 runs (48 to 108 atoms): 71 to 357 s each on 16 vCPUs (AMD EPYC, Intel Xeon)."]}